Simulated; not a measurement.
{"formula": "LaPtAu11", "space_group": "C2/m", "property": "optical response and colour of a metal", "method": {"name": "r²SCAN", "program": "dft", "known_error": "In our tests on 21 metals, its reflectance near 633 nm missed the measured one by 4 percentage points in the median, but by 19 to 28 in copper, TiN and AuAl₂, and in an earlier test by 38 in VN."}, "notes": ["The spectrum is that of independent particles, without local fields or spin–orbit coupling. The free electrons' damping isn't calculated, but taken as 0.1 eV. The transitions between bands are smeared by 0.1 eV, and their lifetimes, which would smooth peaks and dips, are left out.", "A reflectance is a flat surface's at normal incidence, and the colour is that of its mirror reflection in daylight. They and ε are means over polarisations. The film is free-standing and has that mean ε, and the sunlight is AM1.5G. The sphere is far smaller than the wavelength, and a value for a range is a mean over photon energy.", "r²SCAN puts the filled d bands of Au too high, so any transitions from them begin too low, in a true metal by some tenths of an eV. r²SCAN misplaces the f levels of La, so the transitions from or to them are unreliable.", "The lowest plasmon is taken as the first energy at which ε₁ rises through zero with an ε₂ under 2, or under 5 if that zero is sharp."], "values": {"unscreened_plasma_energy_of_free_electrons_eV": 4.45, "least_unscreened_plasma_energy_over_polarisations_eV": 3.22, "polarisation_of_plasmon_and_onset": "in the direction in which the crystal conducts best", "lowest_plasmon_eV": null, "interband_onset_eV": null, "reflectance_percent": {"450 nm": 52, "550 nm": 57, "633 nm": 61, "650 nm": 62}, "permittivity_at_633_nm": {"ε1": -6.8, "ε2": 18}, "interband_ε2": {"0.5 eV": 78, "0.75 eV": 54, "1 eV": 42, "1.25 eV": 32, "1.5 eV": 22, "2 eV": 17, "3 eV": 10, "5 eV": 5.7}, "plasmonic_quality_−ε1/ε2_at_633_nm": 0.38, "colour_CIELAB": {"L*": 80, "a*": 0, "b*": 5, "C*": 5}, "sunlight_absorbed_by_an_opaque_piece_percent": 36, "daylight_through_a_10_nm_film_percent": 27, "width_of_hyperbolic_range_eV": 0.0, "absorption_of_a_small_sphere_in_water_um2_per_um3": {"400 to 700 nm": 20, "700 to 1350 nm": 4.5}, "mean_interband_ε2_from_800_to_2500_nm": 43}, "structure": {"cell": {"a": 5.625, "b": 13.503, "c": 7.061, "beta": 111.8}, "sites": [["La", "2a", 0, 0, 0], ["Pt", "2c", 0, 0, 0.5], ["Au", "2d", 0, 0.5, 0.5], ["Au", "4e", 0.25, 0.25, 0], ["Au", "8j", 0.1085, 0.3928, 0.2155], ["Au", "8j", 0.1593, 0.1711, 0.3498]], "relaxed_in": "r²SCAN", "starting_structure": "a calculated one from the Alexandria database"}, "ground_state": {"method": "r²SCAN", "program": "dft", "energy_above_hull_meV_per_atom": 32, "magnetic_order": "none"}, "notes_on_the_results": {"notes": ["The free electrons' plasma energy is 4.45 eV (5.0 at 5° from c, 4.9 along b and 3.2 nearly perpendicular to the bc plane). The plasmon is given for light polarised in the direction in which the crystal conducts best. That polarisation's ε₁ first rises through zero at 6.59 eV, but with an ε₂ of 3.6 that is too damped to count as a plasmon. With such a loss a zero counts only if its width is under a fifth of its energy, and this one's width is 5.85 eV. That polarisation has no plasmon up to 24 eV.", "For light polarised in the direction in which the crystal conducts best, the ε₂ of the transitions between bands is already over 1 at 0.3 eV, the lowest energy that is looked at, so no onset is given.", "At 633 nm, depending on the polarisation, the reflectance runs from 58 to 62%, a contrast of 4 points.", "The absorption of a small sphere of it in water has no strong, clear peak between 0.5 and 5 eV, but rises to 84 μm² per μm³ by 5 eV. The sphere's plasmon needs ε₁ near −3.5 and a small ε₂.", "From 0.65 eV to 1.23 eV, ε₁ is negative for one polarisation and positive for another, and that is the widest of several such stretches. But to count as hyperbolic it has to be larger in size than ε₂ in both, and no such range is 0.05 eV wide. Within that stretch it comes nearest at 0.90 eV, where ε is −39 + 51i along b and 9.2 + 48i perpendicular to the bc plane."]}, "run_times": {"this_property": ["r²SCAN single point with independent-particle optics (13 atoms, 240 k-points, 210 bands, k·p interpolation between the k-points): 85 s on 16 vCPUs (AMD EPYC)."]}}